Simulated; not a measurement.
{"formula": "NiTeO4", "space_group": "P2_1/c", "property": "relaxed structure and formation energy", "method": {"name": "r²SCAN+U (U = 2.4 eV on Ni)", "program": "our DFT code", "known_error": "On oxides and halides with a U in our tests, it missed measured formation enthalpies by 0.03 eV per atom and volumes by 1% on average. Its competing phases and elements may have used any of our builds. Put on one zero, their energies agreed within 0.13 meV per atom in nine of ten, but about one magnetic run in fifty ended in another state."}, "notes": ["A learned potential took the relaxation's first steps, and DFT finished it. No distortion of lower symmetry was looked for, except any that an order of spins or orbitals brings, so the crystal may be unstable against one.", "The values with spin–orbit coupling rest on a further run, with no atom moved and the spins started along c. All the others leave it out. In our tests on six compounds, our DFT code and VASP differed by 0.01 eV per atom on average in the coupling's effect on the formation energy.", "The hull is built from a list of measured and predicted phases of these elements, in the same method. Most of those were relaxed by a learned potential and then loosely by DFT, which in a few left the potential's cell as it was.", "The energies of the metals with a U, and of O₂, F₂ and Cl₂, each have a shift that is fitted to measured formation enthalpies.", "A label such as O1 counts that element's sites, in the structure's order.", "The formation energy is relative to Ni's fitted energy, trigonal Te and O₂'s fitted energy.", "The relaxed crystal is itself among the listed phases, one from the Materials Project.", "Its gap is called direct or indirect in the zone of the magnetic cell, which is twice as large as the crystal's primitive cell and folds its bands.", "In our tests on oxides of divalent Mn or Ni, the gap in r²SCAN with a U was mostly too narrow, by up to 1.8 eV.", "r²SCAN+U can choose the wrong magnetic order, or give one to a crystal that really has none."], "values": {"formation_energy_eV_per_atom": -1.22, "energy_above_hull_meV_per_atom": 0, "band_gap_eV": 1.77, "gap_is_direct": true, "least_direct_gap_eV": 1.77, "density_g_per_cm3": 6.29, "volume_Å3_per_atom": 11.02, "magnetic_order": "antiferromagnetic", "kind_of_order_is_decided_in_this_method": true, "net_moment_μB_per_formula_unit": 0.0, "formation_energy_with_spin_orbit_eV_per_atom": -1.208, "band_gap_with_spin_orbit_eV": 1.77, "dimensions_of_bonding": 3, "is_polar": false, "nearest_neighbours_Å": {"Te–O": 1.86, "Ni–O": 2.04}, "neighbours": {"Ni": "6 O (2 at 2.04, 2 at 2.07 and 2 at 2.08 Å) [NiO₆ octahedron, angles 76 to 104°]", "Te": "6 O (2 at 1.86, 2 at 1.97 and 2 at 1.98 Å) [TeO₆ octahedron, angles 83 to 97°]", "O1": "1 Te at 1.86 Å and 2 Ni at 2.04 and 2.08 Å", "O2": "2 Te at 1.97 and 1.98 Å and 1 Ni at 2.07 Å"}, "shortest_distances_of_other_pairs_Å": {"Ni–Ni": 3.63}, "lowest_mixture_of_other_formulas": [{"formula": "Ni3TeO6", "space_group": "R3", "share_of_atoms": 0.556, "formation_energy_eV_per_atom": -1.263, "structure_is_from": "the Materials Project"}, {"formula": "TeO3", "space_group": "R-3c", "share_of_atoms": 0.444, "formation_energy_eV_per_atom": -1.043, "structure_is_from": "the Materials Project"}], "energy_above_that_mixture_meV_per_atom": -55}, "structure": {"cell": {"a": 5.547, "b": 4.662, "c": 5.568, "beta": 113.33}, "sites": [["Ni", "2a", 0, 0, 0], ["Te", "2d", 0.5, 0, 0.5], ["O", "4e", 0.1748, 0.1823, 0.3617], ["O", "4e", 0.3518, 0.7187, 0.6706]], "relaxed_in": "r²SCAN+U (U = 2.4 eV on Ni)", "before_relaxation": {"source": "a calculated one from the Materials Project", "space_group": "P2_1/c", "cell": {"a": 5.511, "b": 4.65, "c": 5.558, "beta": 113.3}, "sites": [["Ni", "2a", 0, 0, 0], ["Te", "2d", 0.5, 0, 0.5], ["O", "4e", 0.1712, 0.1828, 0.3603], ["O", "4e", 0.3512, 0.7143, 0.6677]]}}, "notes_on_the_results": {"notes": ["Through its 6 O, Ni shares edges with 2 Te, and corners with 4 Ni (Ni–O–Ni 124°) and 4 Te. Through its 6 O, Te shares edges with 2 Ni, and corners with 4 Ni and 4 Te (Te–O–Te 134°).", "Learned potentials relaxed some other structures of this formula and put them higher, and DFT didn't calculate them. The nearest are in space groups P2/m and Imma, and are estimated to lie about 175 and 195 meV per atom higher.", "Occupations of the d shells' natural orbitals, out of 1 for each spin, with U = 2.4 eV on Ni: Ni, majority 1.00 × 2, 0.99 × 3 and minority 1.00 × 2, 0.99, 0.15, 0.12."]}, "run_times": {"relaxation_and_ground_state": ["Our DFT code, r²SCAN+U single point, 19 runs: from 5 s (12 atoms, 60 k-points, light settings) to 38 s (24 atoms, 32 k-points, spin-polarised, light settings) on 4 vCPUs, summing to 4.6 min.", "Our DFT code, r²SCAN+U single point (12 atoms, 288 k-points, spin-polarised): 13 s on 16 vCPUs (Intel Xeon).", "Our DFT code, r²SCAN+U relaxation (12 atoms, 64 k-points, spin-polarised, 6 steps): 76 s on 4 vCPUs (AMD EPYC 7R43).", "Our DFT code, r²SCAN+U single point with band energies, 3 runs (24 atoms, spin-polarised): from 17 s (24 k-points, bands at 13 k-points) to 46 s (144 k-points, bands at 84 k-points) on 4 vCPUs, summing to 1.7 min.", "Our DFT code, r²SCAN+U+SOC single point with band energies (24 atoms, 24 k-points, bands at 13 k-points): 99 s on 16 vCPUs (AMD EPYC).", "Together these used 60 vCPU-minutes."]}}